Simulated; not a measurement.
{"material": "amorphous Zr₆₉Si₂₅Hf₆ oxide", "family": "amorphous high-κ oxides", "design": {"base": "Zr", "second": "Si", "second_percent": 25, "third": "Hf", "third_percent": 6, "fourth": null, "fourth_percent": 0, "nitrogen": 0}, "nominal_atomic_percent": {"Hf": 2.0, "O": 66.67, "Si": 8.33, "Zr": 23.0}, "method": "One cell of this glass, which learned potentials quenched from the melt and DFT then relaxed. One cell's values scatter about the glass's. Springs kept the hot anions from pairing. So fast a quench leaves more disorder than a real glass has, and the composition may really crystallise or unmix. VASP then calculated the cells in r²SCAN+rVV10 at one k-point, without spin. A cell counts as relaxed if no force is over 0.15 eV/Å. A learned potential proposes how the ions follow a strain or a field, and directions in which it slides are pinned. That can leave one cell's modulus a fifth too high. The moduli are Voigt's averages, an upper bound. Neighbours are counted within 1.32 times the cation's usual distance to its three nearest anions, and their means are over the cations. The mean bond length averages each kind of bond's median. The formation energy is from the elements' crystals and molecules, whose runs had their own cutoff and k-meshes, with no correction. The electrons' responses are plain r²SCAN's. The spectrum is of independent electrons on a finer mesh, with the empty bands raised by HSE06's shift. Tauc's line is fitted where α is 30,000 to 200,000 per cm, and no gap is given where it ends well below the cells' lowest transitions. The index is at 633 nm, from ε∞ in a finite field, with that spectrum's dispersion.", "check_against_measurements": {"summary": "Against measurements on dense films and bulk glasses of oxides and oxynitrides, this method's mean error, and its root-mean-square error in a change, were: density 1% low and 5% (45 cases); Young's modulus 18% low and 21% (29 cases); index 1% high and 3% (34 cases); dielectric constant κ 3% low and 37% (76 cases); Tauc gap 13% low and 23% (31 cases, and 1 with no value). Over amorphous materials of all sorts, they were 1% high and 2% for 50 bond lengths, and 1% high and 13% for 53 coordination numbers. No formation energy or thermal conductivity was compared.", "properties": {"density": {"bar": "met", "least_change_taken_as_resolved": "12%"}, "Young's modulus": {"bar": "missed, with an error in a change of 21% (23% among films), against a bar of 11% and 64% for predicting no change", "least_change_taken_as_resolved": "26%"}, "refractive index": {"bar": "missed, with an error in a change of 4.1% among films, against a bar of 3.5% and 19% for predicting no change", "least_change_taken_as_resolved": "7%"}, "dielectric constant κ": {"bar": "missed, with an error in a change of 37% (45% among films), against a bar of 15% and 90% for predicting no change", "least_change_taken_as_resolved": "57%"}, "Tauc gap": {"bar": "missed, with an error in a change of 23%, against a bar of 9% and 39% for predicting no change", "least_change_taken_as_resolved": "26%"}, "mean bond length": {"bar": "missed, with an error in a change of 2.7% among films, against a bar of 2% and 22% for predicting no change", "least_change_taken_as_resolved": "4%"}, "mean coordination number": {"bar": "missed, with an error in a change of 13% (15% among films), against a bar of 10% and 69% for predicting no change", "least_change_taken_as_resolved": "17%"}}}, "known_limit": "In the comparison with measurements, five of nine films with much La or Zr had a calculated κ of 1.6 to 1.8 times the measured one, though two of LaLuO₃ had a third too little. So a rise in κ that comes from adding either may not be real.", "atoms_in_the_cell": {"Hf": 2, "O": 66, "Si": 8, "Zr": 23}, "density_g_per_cm3": 5.109, "youngs_modulus_gpa": 121.804, "mean_coordination": 5.939, "mean_bond_length_angstrom": 2.062, "formation_energy_ev_per_atom": -3.49, "bulk_modulus_gpa": 107.132, "shear_modulus_gpa": 46.472, "failures": [], "structure_from_the_learned_potential": {"cubic_cell_side_angstrom": 10.694, "positions_angstrom": {"Hf": [[4.902, 5.949, 7.441], [9.27, 1.962, 2.647]], "O": [[6.512, 5.984, 8.725], [3.891, 8.429, 3.054], [9.866, 9.713, 4.934], [0.843, 2.585, 9.344], [3.207, 6.588, 6.293], [9.991, 2.505, 4.488], [4.936, 1.356, 10.334], [1.697, 7.504, 1.24], [0.641, 4.846, 2.339], [1.433, 0.512, 4.759], [2.939, 2.483, 4.669], [7.955, 1.047, 3.982], [1.773, 8.952, 5.67], [0.325, 9.494, 0.48], [8.474, 5.047, 5.975], [2.563, 10.236, 1.318], [5.996, 7.961, 7.314], [5.665, 6.18, 5.553], [1.15, 9.181, 3.194], [0.652, 5.067, 10.497], [4.898, 0.555, 3.893], [4.045, 8.024, 0.241], [1.934, 6.602, 3.793], [6.833, 8.932, 3.245], [3.305, 9.213, 8.098], [9.85, 0.766, 10.003], [5.5, 9.989, 1.242], [10.128, 2.988, 1.036], [10.022, 6.222, 4.226], [3.48, 6.619, 8.799], [6.125, 3.141, 5.043], [0.058, 0.953, 7.053], [6.149, 3.391, 9.601], [8.267, 1.74, 6.83], [1.615, 4.837, 8.047], [3.659, 0.343, 6.27], [8.919, 4.069, 9.177], [10.385, 3.54, 7.038], [6.139, 4.582, 1.12], [8.411, 7.642, 5.725], [2.46, 2.453, 1.291], [8.268, 9.419, 10.489], [5.839, 6.562, 3.165], [2.4, 2.354, 7.313], [2.376, 0.427, 9.582], [4.067, 4.814, 3.943], [3.298, 3.669, 9.566], [6.821, 9.979, 5.896], [7.941, 0.918, 1.328], [5.499, 1.381, 7.707], [3.382, 5.002, 1.214], [4.755, 2.933, 2.437], [5.727, 9.677, 9.162], [0.685, 9.307, 8.015], [7.945, 3.671, 3.276], [8.638, 9.363, 8.015], [0.112, 0.853, 2.209], [6.78, 7.173, 0.254], [8.997, 6.961, 9.231], [10.599, 6.571, 6.8], [8.98, 5.36, 0.976], [0.928, 7.163, 9.239], [4.517, 4.056, 7.106], [7.534, 1.203, 9.418], [4.574, 8.75, 5.376], [1.28, 4.286, 4.61]], "Si": [[6.022, 1.82, 9.191], [0.72, 9.731, 4.66], [0.728, 5.586, 3.802], [8.357, 0.327, 10.553], [9.383, 6.37, 5.717], [10.379, 4.592, 1.012], [2.077, 3.389, 8.585], [1.442, 9.046, 1.59]], "Zr": [[6.579, 7.929, 5.092], [7.426, 5.153, 10.354], [2.518, 6.302, 10.601], [4.036, 10.0, 10.414], [9.612, 2.246, 8.394], [2.006, 7.617, 7.517], [6.001, 4.425, 3.194], [10.148, 8.713, 9.471], [10.413, 5.379, 8.53], [8.705, 10.448, 6.348], [2.769, 3.632, 2.957], [1.973, 0.148, 7.628], [5.149, 9.872, 7.182], [1.065, 1.215, 0.491], [3.419, 10.047, 4.258], [8.172, 3.179, 5.313], [0.961, 2.494, 5.621], [6.54, 0.14, 2.885], [4.478, 2.453, 6.044], [5.542, 7.974, 1.667], [4.523, 3.358, 0.417], [3.823, 6.779, 4.367], [7.119, 8.045, 9.069]]}}, "structure_relaxed_by_dft": {"cubic_cell_side_angstrom": 10.668, "positions_angstrom": {"Hf": [[4.897, 5.917, 7.411], [9.248, 1.967, 2.648]], "O": [[6.494, 5.967, 8.694], [3.871, 8.413, 3.02], [9.828, 9.694, 4.9], [0.838, 2.582, 9.314], [3.22, 6.572, 6.265], [9.972, 2.487, 4.485], [4.911, 1.354, 10.295], [1.677, 7.479, 1.241], [0.64, 4.829, 2.333], [1.424, 0.516, 4.766], [2.921, 2.484, 4.65], [7.927, 1.064, 3.986], [1.759, 8.936, 5.675], [0.342, 9.49, 0.48], [8.461, 5.065, 6.002], [2.574, 10.218, 1.342], [5.98, 7.935, 7.278], [5.675, 6.143, 5.526], [1.162, 9.164, 3.196], [0.654, 5.044, 10.456], [4.87, 0.584, 3.884], [4.022, 8.004, 0.23], [1.921, 6.594, 3.783], [6.825, 8.916, 3.224], [3.297, 9.188, 8.072], [9.823, 0.76, 9.996], [5.488, 9.982, 1.23], [10.11, 2.971, 1.027], [9.978, 6.228, 4.21], [3.485, 6.593, 8.771], [6.134, 3.137, 5.037], [0.039, 0.936, 7.042], [6.142, 3.381, 9.572], [8.232, 1.728, 6.827], [1.617, 4.824, 7.996], [3.639, 0.332, 6.23], [8.895, 4.042, 9.167], [10.334, 3.525, 7.02], [6.135, 4.569, 1.128], [8.397, 7.666, 5.733], [2.469, 2.448, 1.29], [8.252, 9.375, 10.483], [5.82, 6.562, 3.156], [2.404, 2.335, 7.299], [2.358, 0.419, 9.561], [4.064, 4.801, 3.932], [3.292, 3.677, 9.552], [6.794, 9.96, 5.871], [7.92, 0.922, 1.334], [5.485, 1.368, 7.673], [3.381, 4.997, 1.221], [4.758, 2.923, 2.442], [5.711, 9.648, 9.135], [0.673, 9.275, 8.005], [7.96, 3.68, 3.286], [8.613, 9.335, 8.012], [0.116, 0.848, 2.221], [6.752, 7.151, 0.244], [8.977, 6.921, 9.202], [10.592, 6.571, 6.781], [8.96, 5.353, 0.983], [0.935, 7.138, 9.223], [4.503, 4.027, 7.078], [7.509, 1.184, 9.395], [4.561, 8.723, 5.336], [1.251, 4.286, 4.615]], "Si": [[6.001, 1.814, 9.156], [0.71, 9.708, 4.655], [0.71, 5.583, 3.793], [8.329, 0.312, 10.538], [9.361, 6.384, 5.713], [10.356, 4.58, 1.0], [2.081, 3.383, 8.562], [1.452, 9.026, 1.593]], "Zr": [[6.563, 7.905, 5.06], [7.412, 5.136, 10.325], [2.527, 6.295, 10.571], [4.021, 9.981, 10.381], [9.569, 2.224, 8.394], [2.005, 7.58, 7.494], [6.007, 4.417, 3.203], [10.132, 8.673, 9.466], [10.387, 5.346, 8.497], [8.68, 10.41, 6.338], [2.752, 3.643, 2.948], [1.955, 0.134, 7.6], [5.133, 9.84, 7.152], [1.058, 1.225, 0.495], [3.395, 10.038, 4.223], [8.175, 3.179, 5.331], [0.963, 2.489, 5.612], [6.518, 0.157, 2.884], [4.474, 2.428, 6.005], [5.536, 7.964, 1.657], [4.52, 3.346, 0.43], [3.816, 6.77, 4.341], [7.101, 8.02, 9.031]]}}, "run_times": ["melt and quench on the learned potential PET-MAD-S 1.6 (with VASP's single points, to correct its pressure), 6 runs (99 to 102 atoms): 4,803 to 5,367 s each on 4 vCPUs (AMD EPYC, Intel Xeon).", "r²SCAN+rVV10 relaxation in VASP, 6 runs (99 to 102 atoms): 331 to 693 s each on 16 vCPUs (AMD EPYC).", "r²SCAN response to a field in VASP, 4 runs (99 to 102 atoms): 936 to 2,541 s each on 16 vCPUs (AMD EPYC, Intel Xeon).", "r²SCAN+rVV10 force constants in VASP, 4 runs (99 to 102 atoms): 441 to 596 s each on 16 vCPUs (AMD EPYC, Intel Xeon).", "r²SCAN+rVV10 elastic constants in VASP, 6 runs (99 to 102 atoms): 632 to 1,101 s each on 16 vCPUs (AMD EPYC, Intel Xeon).", "HSE06 levels in VASP, 4 runs (99 to 102 atoms): 197 to 303 s each on 16 vCPUs (AMD EPYC).", "r²SCAN optical spectrum in VASP, 4 runs (99 to 102 atoms): 509 to 1,527 s each on 16 vCPUs (AMD EPYC)."]}